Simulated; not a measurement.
{"formula": "C22H24N2NiO8", "space_group": "P-1", "property": "electric field gradients and quadrupole couplings", "method": {"name": "r²SCAN+rVV10", "program": "our DFT code", "known_error": "In our tests on 74 crystals, none a known magnet or with a U, 83 quadrupole couplings lay typically 10% from the measured ones, but small ones can be far off, and in four salts with nearly degenerate d orbitals Fe's Mössbauer splittings were mostly 1.6 to 3 times too large."}, "notes": ["The gradients are for atoms at rest. Vzz is the tensor's principal value of largest size. A coupling is the size of eQVzz/h, for the isotope's tabulated quadrupole moment Q (Stone, IAEA, INDC(NDS)-0833, 2021). A site's number counts its element's sites in the structure's order.", "The gradient at Ni is less sure than the known error says. In our repeats of gradients over 0.3 × 10²¹ V/m² that passed our other checks, our DFT code's and VASP's sizes differed by over a quarter at 17 of 48 sites of Ni and 12 of 44 of Ir, against 4% of all others.", "The gradients are those of the magnetic state, whose order, uneven filling of the orbitals or slight distortion can give a site a gradient or an asymmetry that the structure's symmetry forbids. Where it makes a site's atoms differ, the largest is given. An NQR line leaves out the hyperfine field of that order, which would split it.", "Our tests had no ²H, and no ¹⁴N in a molecule. Where water or a CH₃, NH₃ or NH₄ group turns, a measured coupling is an average, and can be far smaller.", "The remaining notes are on the crystal's structure and ground state.", "Without a U, the gap in r²SCAN+rVV10 of a compound with moments on an open d shell can be several times too narrow.", "r²SCAN+rVV10 can choose the wrong magnetic order, or give one to a crystal that really has none."], "caution": "Some of these results are doubtful; see the notes after them.", "structure": {"cell": {"a": 7.01, "b": 7.121, "c": 10.235, "alpha": 97.37, "beta": 101.53, "gamma": 97.97}, "sites": [["N", "2i", 0.1769, 0.0419, 0.1943], ["H", "2i", 0.0486, 0.092, 0.731], ["H", "2i", 0.0477, 0.5585, 0.749], ["H", "2i", 0.077, 0.6694, 0.0644], ["H", "2i", 0.1234, 0.384, 0.0519], ["H", "2i", 0.1612, 0.8768, 0.4845], ["H", "2i", 0.2545, 0.381, 0.3919], ["H", "2i", 0.2591, 0.3954, 0.8431], ["H", "2i", 0.3053, 0.8666, 0.9546], ["H", "2i", 0.3358, 0.0803, 0.9285], ["H", "2i", 0.3448, 0.8447, 0.6531], ["H", "2i", 0.4221, 0.1829, 0.1424], ["H", "2i", 0.4777, 0.4104, 0.6123], ["Ni", "1a", 0, 0, 0], ["C", "2i", 0.0275, 0.5309, 0.6401], ["C", "2i", 0.1085, 0.9619, 0.2913], ["C", "2i", 0.1433, 0.4337, 0.4398], ["C", "2i", 0.1743, 0.4623, 0.5813], ["C", "2i", 0.2287, 0.9452, 0.4125], ["C", "2i", 0.3557, 0.4228, 0.6622], ["C", "2i", 0.3701, 0.1128, 0.2196], ["C", "2i", 0.3803, 0.3971, 0.7916], ["C", "2i", 0.4322, 0.0108, 0.4373], ["C", "2i", 0.4356, 0.6449, 0.1274], ["C", "2i", 0.5009, 0.0986, 0.3371], ["O", "2i", 0.0434, 0.2837, 0.9794], ["O", "2i", 0.2352, 0.9634, 0.9126], ["O", "2i", 0.2705, 0.5884, 0.1539], ["O", "2i", 0.4577, 0.7387, 0.0324]], "relaxed_in": "r²SCAN+rVV10", "starting_structure": "a measured one from the Crystallography Open Database"}, "values": {"sites": {"N": {"Vzz_1e21_V_per_m2": -7.0, "asymmetry": 0.22, "Vzz_axis": "at 58° to its shortest bond (to C)", "isotope": "14N", "quadrupole_coupling_size_MHz": 3.46, "highest_NQR_line_MHz": 2.79}, "H1": {"Vzz_1e21_V_per_m2": 2.81, "asymmetry": 0.07, "isotope": "2H", "quadrupole_coupling_size_MHz": 0.194, "highest_NQR_line_MHz": 0.149}, "H2": {"Vzz_1e21_V_per_m2": 2.88, "asymmetry": 0.07, "isotope": "2H", "quadrupole_coupling_size_MHz": 0.199, "highest_NQR_line_MHz": 0.152}, "H3": {"Vzz_1e21_V_per_m2": 2.81, "asymmetry": 0.17, "isotope": "2H", "quadrupole_coupling_size_MHz": 0.194, "highest_NQR_line_MHz": 0.154}, "H4": {"Vzz_1e21_V_per_m2": 3.4, "asymmetry": 0.13, "isotope": "2H", "quadrupole_coupling_size_MHz": 0.235, "highest_NQR_line_MHz": 0.184}, "H5": {"Vzz_1e21_V_per_m2": 2.88, "asymmetry": 0.08, "isotope": "2H", "quadrupole_coupling_size_MHz": 0.199, "highest_NQR_line_MHz": 0.153}, "H6": {"Vzz_1e21_V_per_m2": 2.86, "asymmetry": 0.06, "isotope": "2H", "quadrupole_coupling_size_MHz": 0.198, "highest_NQR_line_MHz": 0.151}, "H7": {"Vzz_1e21_V_per_m2": 2.77, "asymmetry": 0.07, "isotope": "2H", "quadrupole_coupling_size_MHz": 0.191, "highest_NQR_line_MHz": 0.147}, "H8": {"Vzz_1e21_V_per_m2": 2.86, "asymmetry": 0.13, "isotope": "2H", "quadrupole_coupling_size_MHz": 0.198, "highest_NQR_line_MHz": 0.155}, "H9": {"Vzz_1e21_V_per_m2": 3.17, "asymmetry": 0.11, "isotope": "2H", "quadrupole_coupling_size_MHz": 0.219, "highest_NQR_line_MHz": 0.17}, "H10": {"Vzz_1e21_V_per_m2": 2.88, "asymmetry": 0.08, "isotope": "2H", "quadrupole_coupling_size_MHz": 0.199, "highest_NQR_line_MHz": 0.153}, "H11": {"Vzz_1e21_V_per_m2": 2.72, "asymmetry": 0.08, "isotope": "2H", "quadrupole_coupling_size_MHz": 0.188, "highest_NQR_line_MHz": 0.144}, "H12": {"Vzz_1e21_V_per_m2": 2.8, "asymmetry": 0.04, "isotope": "2H", "quadrupole_coupling_size_MHz": 0.194, "highest_NQR_line_MHz": 0.147}, "Ni": {"Vzz_1e21_V_per_m2": -2.46, "asymmetry": 0.89, "isotope": "61Ni", "quadrupole_coupling_size_MHz": 9.63, "highest_NQR_line_MHz": 5.42}, "C1": {"Vzz_1e21_V_per_m2": 3.02, "asymmetry": 0.12}, "C2": {"Vzz_1e21_V_per_m2": 3.16, "asymmetry": 0.79}, "C3": {"Vzz_1e21_V_per_m2": 3.06, "asymmetry": 0.16}, "C4": {"Vzz_1e21_V_per_m2": 2.8, "asymmetry": 0.28}, "C5": {"Vzz_1e21_V_per_m2": 2.81, "asymmetry": 0.1}, "C6": {"Vzz_1e21_V_per_m2": 3.31, "asymmetry": 0.43}, "C7": {"Vzz_1e21_V_per_m2": 3.26, "asymmetry": 0.78}, "C8": {"Vzz_1e21_V_per_m2": 2.71, "asymmetry": 0.5}, "C9": {"Vzz_1e21_V_per_m2": 3.3, "asymmetry": 0.36}, "C10": {"Vzz_1e21_V_per_m2": 3.82, "asymmetry": 0.39}, "C11": {"Vzz_1e21_V_per_m2": 2.92, "asymmetry": 0.08}, "O1": {"Vzz_1e21_V_per_m2": -13.2, "asymmetry": 0.71, "isotope": "17O", "quadrupole_coupling_size_MHz": 8.15, "highest_NQR_line_MHz": 2.26}, "O2": {"Vzz_1e21_V_per_m2": -11.5, "asymmetry": 0.82, "isotope": "17O", "quadrupole_coupling_size_MHz": 7.1, "highest_NQR_line_MHz": 1.93}, "O3": {"Vzz_1e21_V_per_m2": -12.5, "asymmetry": 0.61, "isotope": "17O", "quadrupole_coupling_size_MHz": 7.74, "highest_NQR_line_MHz": 2.18}, "O4": {"Vzz_1e21_V_per_m2": -12.0, "asymmetry": 0.67, "isotope": "17O", "quadrupole_coupling_size_MHz": 7.45, "highest_NQR_line_MHz": 2.08}}}, "ground_state": {"method": "r²SCAN+rVV10", "program": "our DFT code", "energy_above_hull_meV_per_atom": 151, "magnetic_order": "ferromagnetic", "kind_of_order_is_decided_in_this_method": false}, "notes_on_the_results": {"notes": ["By Löwdin's projections, N's p orbital along the axis of Vzz holds 1.56 electrons, and the two across it 1.19 each on average. These counts move charge from anions to cations, so they compare only between sites with like neighbours, and to about 0.03 electron. In our tests such counts followed large changes of a gradient, but not always those of about 10%.", "Where the asymmetry is near 1, Vzz's sign and axis say little.", "The remaining notes are on the crystal's structure and ground state.", "Its volume ends 6% smaller than in the measured structure from which it began. The calculation leaves out thermal and zero-point expansion.", "The magnetic order is undecided, since the lowest states are too close to rank with confidence. The spins lie 7.0 Å or more apart and hardly couple, so they would be paramagnetic at all but the lowest temperatures."]}, "run_times": {"this_property": ["Our DFT code, r²SCAN+rVV10 single point with electric field gradients (57 atoms, 96 k-points, spin-polarised): 95 s on 16 vCPUs (AMD EPYC).", "Our DFT code, r²SCAN+rVV10 single point (57 atoms, 96 k-points, spin-polarised): 1.8 min on 16 vCPUs (AMD EPYC).", "Together these used 54 vCPU-minutes."]}}